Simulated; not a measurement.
{"formula": "Y2ScPdGa3Ge2", "space_group": "Amm2", "property": "optical response and colour of a metal", "method": {"name": "r²SCAN", "program": "dft", "known_error": "In our tests on 21 metals, its reflectance near 633 nm missed the measured one by 4 percentage points in the median, but by 19 to 28 in copper, TiN and AuAl₂, and in an earlier test by 38 in VN."}, "notes": ["The spectrum is that of independent particles, without local fields or spin–orbit coupling. The free electrons' damping isn't calculated, but taken as 0.1 eV. The transitions between bands are smeared by 0.1 eV, and their lifetimes, which would smooth peaks and dips, are left out.", "A reflectance is a flat surface's at normal incidence, and the colour is that of its mirror reflection in daylight. They and ε are means over polarisations. The film is free-standing and has that mean ε, and the sunlight is AM1.5G. The sphere is far smaller than the wavelength, and a value for a range is a mean over photon energy. The dip is the lowest clear local minimum from 390 to 750 nm, and its place is only rough.", "The lowest plasmon is taken as the first energy at which ε₁ rises through zero with an ε₂ under 2, or under 5 if that zero is sharp. The strongest peak of energy loss can lie far higher. Over 8 eV ε₁ often grazes zero, so the plasmon can be many eV wide, and another zero could have counted. Its energy hasn't been tested against measurement."], "structure": {"cell": {"a": 4.182, "b": 11.67, "c": 7.039}, "sites": [["Y", "4d", 0, 0.206, 0], ["Sc", "2a", 0, 0, 0.3779], ["Pd", "2a", 0, 0, 0.7649], ["Ga", "2b", 0.5, 0, 0.0185], ["Ga", "4e", 0.5, 0.1201, 0.6681], ["Ge", "4e", 0.5, 0.1591, 0.2913]], "relaxed_in": "r²SCAN", "starting_structure": "a calculated one from the Open Quantum Materials Database"}, "values": {"unscreened_plasma_energy_of_free_electrons_eV": 3.27, "least_unscreened_plasma_energy_over_polarisations_eV": 3.08, "polarisation_of_plasmon_and_onset": "along c", "lowest_plasmon_eV": 14.79, "interband_onset_eV": null, "reflectance_percent": {"450 nm": 56, "550 nm": 50, "633 nm": 53, "650 nm": 53}, "permittivity_at_633_nm": {"ε1": 5.1, "ε2": 23}, "dip_in_reflectance": {"wavelength_nm": 540, "reflectance_percent": 50}, "interband_ε2": {"0.5 eV": 43, "0.75 eV": 25, "1 eV": 22, "1.25 eV": 26, "1.5 eV": 27, "2 eV": 22, "3 eV": 18, "5 eV": 8.5}, "colour_CIELAB": {"L*": 77, "a*": 3, "b*": -4, "C*": 5}, "sunlight_absorbed_by_an_opaque_piece_percent": 46, "daylight_through_a_10_nm_film_percent": 21, "width_of_hyperbolic_range_eV": 0.0, "absorption_of_a_small_sphere_in_water_um2_per_um3": {"400 to 700 nm": 11, "700 to 1350 nm": 4.5}, "mean_interband_ε2_from_800_to_2500_nm": 27}, "ground_state": {"method": "r²SCAN", "program": "dft", "energy_above_hull_meV_per_atom": 20, "magnetic_order": "none"}, "notes_on_the_results": {"notes": ["The free electrons' plasma energy is 3.27 eV (3.1 along a, 3.2 along b and 3.5 along c). The plasmon is given for light polarised along c, where the crystal conducts best. That polarisation's ε₁ first rises through zero at 0.89 eV, but with an ε₂ of 24 that is too damped to count as a plasmon. The lowest zero that is sharp, or has little loss, is the plasmon at 14.79 eV.", "Up to 8 eV, the mean ε₂ of the transitions between bands has a local peak of 27 at 1.4 eV. For light polarised along c, the ε₂ of the transitions between bands is already over 1 at 0.3 eV, the lowest energy that is looked at, so no onset is given. A clear window, in which it stays under 1 just above the plasmon, is looked for only where the plasmon lies under 5 eV.", "At 633 nm, depending on the polarisation, it reflects 53% along a, 51% along b and 56% along c, a contrast of 5 points.", "The absorption of a small sphere of it in water has no strong, clear peak between 0.5 and 5 eV, but rises to 60 μm² per μm³ by 5 eV. The sphere's plasmon needs ε₁ near −3.5 and a small ε₂.", "From 2.67 eV to 4.03 eV, ε₁ is negative for one polarisation and positive for another, and that is the widest of several such stretches. But to count as hyperbolic it has to be larger in size than ε₂ in both, and no such range is 0.05 eV wide. Within that stretch it comes nearest at 3.30 eV, where ε is 4.6 + 11i along a, −3.8 + 16i along b and −6.0 + 14i along c."]}, "run_times": {"this_property": ["r²SCAN single point with independent-particle optics (9 atoms, 336 k-points, 84-point k-mesh for the optics, 132 bands, k·p interpolation between the k-points): 93 s on 4 vCPUs (AMD EPYC)."]}}